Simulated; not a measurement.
{"formula": "As2Se2S", "space_group": "R-3m", "property": "infrared spectrum", "method": {"name": "r²SCAN+rVV10, from the harmonic vibrations at Γ and the Born charges, with the response to a field in r²SCAN", "program": "dft", "known_error": "In our tests of r²SCAN on 200 measured infrared and Raman lines of 41 crystals, half of the frequencies were within 1.6% and nine in ten within 7%, soft ones worst, but no intensity was compared with a measurement."}, "notes": ["By symmetry, the optical modes are 2A1g + 2Eg, seen in Raman spectra alone; and 2A2u + 2Eu, seen in infrared spectra alone.", "Only a few kinds of bond are examined in naming a mode's motion, so it may also stretch others.", "The lines are at their harmonic, transverse frequencies. Stability away from Γ wasn't calculated. Intensities are areas, averaged over directions and for a mole of the formula as it's written. A relative one has the largest as 100, and is null where symmetry forbids the line. Brackets give the direction of the field that is absorbed. Only the main shares of the kinetic energy are given."], "caution": "The crystal's structure or ground state is in some doubt; see the notes after the results.", "values": {"infrared_active_lines": 4, "strongest_line_cm-1": 55, "its_intensity_km_per_mol": 6219, "total_intensity_km_per_mol": 7071, "highest_polar_longitudinal_frequency_cm-1": 281, "lines": [{"frequency_cm-1": 55, "symmetry": "Eu (⊥ c)", "relative_intensity": 100, "raman_active": false, "kinetic_energy": "As 55%, Se 31%", "motion": "stretches As–Se"}, {"frequency_cm-1": 59, "symmetry": "Eg", "relative_intensity": null, "raman_active": true, "kinetic_energy": "As 67%, Se 33%"}, {"frequency_cm-1": 103, "symmetry": "A1g", "relative_intensity": null, "raman_active": true, "kinetic_energy": "Se 62%, As 38%"}, {"frequency_cm-1": 157, "symmetry": "Eg", "relative_intensity": null, "raman_active": true, "kinetic_energy": "Se 67%, As 33%", "motion": "stretches As–Se"}, {"frequency_cm-1": 205, "symmetry": "Eu (⊥ c)", "relative_intensity": 8, "raman_active": false, "kinetic_energy": "S 77%, Se 23%"}, {"frequency_cm-1": 224, "symmetry": "A2u (∥ c)", "relative_intensity": 0, "raman_active": false, "kinetic_energy": "Se 46%, S 36%, As 18%"}, {"frequency_cm-1": 258, "symmetry": "A2u (∥ c)", "relative_intensity": 6, "raman_active": false, "kinetic_energy": "S 55%, As 38%"}, {"frequency_cm-1": 267, "symmetry": "A1g", "relative_intensity": null, "raman_active": true, "kinetic_energy": "As 62%, Se 38%", "motion": "stretches As–Se"}]}, "structure": {"cell": {"a": 3.718, "c": 27.74}, "sites": [["As", "6c", 0, 0, 0.3924], ["Se", "6c", 0, 0, 0.2212], ["S", "3a", 0, 0, 0]], "relaxed_in": "r²SCAN+rVV10", "starting_structure": "a calculated one from the Alexandria database"}, "ground_state": {"method": "r²SCAN+rVV10", "program": "dft", "energy_above_hull_meV_per_atom": 46, "magnetic_order": "none"}, "notes_on_the_results": {"notes": ["The Born charges, as means over directions and each element's atoms, are 5.93 for As, −3.38 for Se and −5.10 for S. A line's dipole needn't follow from the mean Born charges, since their principal values run from 2.04 to 7.87 for As, from −4.73 to −0.66 for Se and from −6.27 to −2.77 for S.", "The remaining notes are on the crystal's structure and ground state.", "Another structure of this formula, one from our own calculations in space group P1, lies 44 meV per atom below the crystal.", "At its size, the gap in r²SCAN+rVV10 is typically 20 to 40% too narrow, by our tests, and can be under half the real one."]}, "run_times": {"this_property": ["r²SCAN+rVV10 finite-difference Γ-point phonons with their ground state, 2 runs (5 atoms): 46 s (432 k-points) and 2.1 min (1,728 k-points) on 16 vCPUs (Intel Xeon).", "r²SCAN DFPT permittivity and Born charges with their ground state (5 atoms, 432 k-points, further k-points of its own for the field's response): 43 s on 16 vCPUs (AMD EPYC).", "Together these used 57 vCPU-minutes."]}}